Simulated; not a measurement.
{"fragment": "CH3CNC", "formula": "C3H3N", "face": "Ru(10-15)", "about": "Part of a network of reactions for the thermal atomic layer deposition of Ru on itself. The slab was cut from the crystal at rev-vdW-DF2's lattice (a = 2.711, c = 4.276 Å), and is 7.2 Å thick, with its lowest 50% of atoms held. It has narrow (0001) terraces, between steps of both close-packed sorts. In rev-vdW-DF2's tests of this slab with Cl, CO and an adatom, a finer k-mesh than the energies' moved an energy of adsorption by up to 0.01 eV (0.6%), a wider cell (where the site was the same) by 0.01 eV (0.6%), and more held layers by 0.13 eV (7.0%), where the percentages are of those energies' mean size.", "method": "Plane-wave PAW DFT. rev-vdW-DF2 made the structures and vibrations, from starts that learned potentials proposed, and r²SCAN+rVV10, optB88-vdW and RPBE are single points on those structures. optB88-vdW is close kin to rev-vdW-DF2, so their agreement shows little, and RPBE has no dispersion, so it binds large fragments too weakly. A star marks what is adsorbed. Each fragment is alone in its cell on a clean face, where a film that grows is crowded and rough. Energies are electronic, with no zero-point energy unless they say so. The slab is Ru80, with its lowest 40 atoms held, in a cell of 1.35 nm² by 25 Å, with a dipole correction. Its k-mesh is 2×2 shifted for structures and 3×3 for energies, which are extrapolated from a Gaussian smearing of 0.2 eV. Each energy had a search for lower electronic states. rev-vdW-DF2's also tested for a magnet, and the other methods have spin only where it found one. Free molecules and solids were relaxed in rev-vdW-DF2 too, in cells and meshes of their own, and each method has one cutoff for them and the slab. Atoms count as bonded within 1.22 times the sum of their covalent radii plus 0.1 Å, and hollows of different stacking aren't told apart. Wavenumbers are with the slab held still, so by the reduced mass the stretch of a bond to one of its atoms is too low, by up to about half where that atom is much the lighter.", "search": "The learned potential PET-MAD relaxed 112 starts, which were made by docking it at random sites. It then tried 64 changes to the lowest. Another learned potential relaxed 144 more starts. DFT relaxed 4 of the proposed structures.", "known_errors": ["Against 9 binding energies of H, O and small molecules on Ru, Rh and Ir, derived from measurements, the mean absolute error was 0.33 eV (29% of the mean size) in rev-vdW-DF2, 0.49 (43%) in r²SCAN+rVV10, 0.33 (29%) in optB88-vdW and 0.29 (25%) in RPBE. In rev-vdW-DF2, all of them were too strong. RPBE's error is mostly that of NH₃ and two alkanes, which it binds too weakly or not at all. In rev-vdW-DF2, 7 differences between them of over 0.2 eV (0.61 on average) were 25% off, and 100% had the right sign. So rev-vdW-DF2 missed our pass mark (0.2 eV and 25%, with differences under 50% off and 85% right in sign). Trends between faces are barely tested. No measured case had a halogen, a precursor or a large ligand, or was on Mo or a compound.", "A random 75 early fragments were searched again, about three times as hard and from another seed. In rev-vdW-DF2 that found a state over 0.1 eV lower (3% of a mean formation energy) in 6 of them, by at most 0.8 eV. The larger ones among them had had about 50 to 65 starts on PET-MAD, where later ones have 112."], "formation_energy_eV": {"reaction": "3 CH4(g) + NH3(g) → CH3CNC* + 6 H2(g)", "rev-vdW-DF2": 2.69, "r²SCAN+rVV10": 3.04, "optB88-vdW": 2.73, "RPBE": 4.02, "range": "1.33 eV, 43% of their mean size (0.35 eV without RPBE)", "signs": "agree"}, "in_rev-vdW-DF2": {"bonded": "C to 3 Ru; C to 2 Ru", "bonds_to_the_slab_Å": {"C1–Ru(s)": [2.01, 2.06, 2.08], "C3–Ru(s)": [2.04, 2.27]}, "own_bonds_Å": {"C1–N2": 1.33, "N2–C3": 1.35, "C3–C4": 1.5, "C4–H5": 1.1, "C4–H6": 1.1, "C4–H7": 1.1}, "bader_charge_e": -0.76, "bader_charges_e": {"C1": 0.07, "N2": -1.13, "C3": 0.2, "C4": 0.02, "H5": 0.03, "H6": 0.03, "H7": 0.02}, "work_function_eV": {"clean": 4.87, "with_it": 4.72}, "d_band_centre_of_the_bonded_atoms_when_clean_eV": -1.45, "largest_move_of_a_slab_atom_Å": 0.13, "wavenumbers_cm-1": "93 113 170 175 246 308 329 425 467 576 901 938 1064 1190 1243 1333 1409 1417 2917 2973 3032", "poses_and_their_eV_above_it_on_the_structures_mesh": [["C to 3 Ru; C to 2 Ru", 0.0], ["C to 3 Ru; C to 2 Ru", 0.24], ["C to 4 Ru; C to 1 Ru", 0.52]], "structure_Å": "C1 0.00 0.00 0.00; N2 0.62 0.29 1.14; C3 1.91 -0.06 1.37; C4 2.39 0.00 2.79; H5 1.88 -0.77 3.39; H6 2.15 0.98 3.23; H7 3.48 -0.16 2.85; Ru(s) 0.25 1.40 -1.49; Ru(s) 0.56 -1.39 -1.44; Ru(s) -1.89 -0.24 -0.64; Ru(s) 2.56 1.57 -0.07; Ru(s) 2.90 -1.07 -0.11"}, "run_times": ["a search for a fragment's poses with the learned potential PET-MAD (87 atoms): 383 s on 16 vCPUs (Intel Xeon).", "relaxations with a learned potential, and not DFT (87 atoms): 29 s on one shared H100.", "rev-vdW-DF2 relaxation of a slab, 5 runs (80 to 87 atoms): 45 to 403 s each on 16 vCPUs (AMD EPYC, Intel Xeon).", "rev-vdW-DF2 single point on a slab, with a search for lower electronic states, 3 runs (80 to 87 atoms): 31 to 622 s each on 16 vCPUs (AMD EPYC).", "r²SCAN+rVV10 single point on a slab, with a search for lower electronic states, 2 runs (80 to 87 atoms): 170 to 621 s each on 16 vCPUs (AMD EPYC, Intel Xeon).", "optB88-vdW single point on a slab, with a search for lower electronic states, 2 runs (80 to 87 atoms): 45 to 86 s each on 16 vCPUs (AMD EPYC).", "RPBE single point on a slab, with a search for lower electronic states, 2 runs (80 to 87 atoms): 39 to 73 s each on 16 vCPUs (AMD EPYC).", "rev-vdW-DF2 force constants of an adsorbate by finite differences in the DFT code, 2 runs (87 atoms): 469 to 604 s each on 16 vCPUs (AMD EPYC, Intel Xeon)."]}